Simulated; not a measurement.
{"formula": "CoIn2IO8", "space_group": "Cmmm", "property": "effective masses", "method": {"name": "r²SCAN without spin–orbit coupling or phonons, as the bare bands' conductivity masses, averaged over each edge's carriers at 300 K", "program": "The DFT code and BoltzTraP2 26.3.1"}, "notes": ["A carrier's mass is the harmonic mean over directions.", "The distance to the next band is the least at one k-point, among the states within 0.1 eV of the edge.", "The masses are averaged over magnetic domains.", "The moments are held in their order, which a real crystal may have lost at 300 K. Another order, even of nearly the same energy, can halve or double a heavy mass.", "Values are capped at 50 mₑ. A heavier mass is only rough, and the interpolation's noise can make it far too light.", "The remaining notes are on the crystal's structure and ground state.", "r²SCAN can choose the wrong magnetic order, or give one to a crystal that really has none."], "caution": "Some of these results are doubtful; see the notes after them.", "values": {"electron_mass_mₑ": 42, "electron_masses_by_direction_mₑ": {"along a": 29, "along b": 31, "along c": "over 50"}, "electron_density_of_states_mass_mₑ": 21, "effective_density_of_conduction_states_at_300_K_per_cm3": 2.5e+21, "distance_to_the_next_conduction_band_of_its_spin_eV": 0.17, "hole_mass_mₑ": 2.3, "hole_masses_by_direction_mₑ": {"along a": 0.81, "along c": 17, "along b": 33}, "hole_density_of_states_mass_mₑ": 9.0, "effective_density_of_valence_states_at_300_K_per_cm3": 6.8e+20, "distance_to_the_next_valence_band_of_its_spin_eV": 0.38}, "structure": {"cell": {"a": 6.509, "b": 6.874, "c": 6.391}, "sites": [["Co", "2a", 0, 0, 0], ["In", "4l", 0, 0.5, 0.2434], ["I", "2d", 0, 0, 0.5], ["O", "4g", 0.2826, 0, 0], ["O", "4h", 0.2892, 0, 0.5], ["O", "8n", 0, 0.1808, 0.2775]], "relaxed_in": "r²SCAN", "starting_structure": "a calculated one from the Alexandria database"}, "ground_state": {"method": "r²SCAN", "program": "dft", "energy_above_hull_meV_per_atom": 44, "magnetic_order": "antiferromagnetic"}, "notes_on_the_results": {"notes": ["Electrons: 29.1 mₑ along a, 31.1 along b and 180 along c, with a harmonic mean of 41.6. Their density-of-states mass, with all bands and valleys, is 21.3 mₑ. At the edge's own wavevector, the next band of its spin lies 0.45 eV higher. Among the states within 0.1 eV of the edge, that vertical distance falls to about 0.17 eV.", "The gap of these bands, 1.16 eV, is well under HSE06's, 2.75, but HSE06 can overstate the gaps of such compounds, so either may be the nearer.", "The magnetic cell is twice as large as the crystal's primitive cell. That folds the bands, so the next band can be the same one, brought from another wavevector.", "The remaining notes are on the crystal's structure and ground state.", "Without a U, the gap in r²SCAN of a compound with moments on an open d shell can be several times too narrow."], "on_the_method": {"known_error": "We have no test on magnets or on bands as narrow as its electrons', whose masses depend strongly on the functional, and whose real carriers often hop as small polarons."}}, "run_times": {"this_property": ["r²SCAN single point with band energies, 5 runs (24 atoms, 128 k-points, spin-polarised): from 20 s (bands at 63 k-points) to 65 s (bands at 320 k-points) on 16 vCPUs (Intel Xeon), summing to 4.2 min.", "BoltzTraP2, band interpolation and Boltzmann transport (24 atoms, 10 bands, 587 irreducible k-points): 6 s on 4 vCPUs (Intel Xeon).", "Together these used 68 vCPU-minutes."]}}